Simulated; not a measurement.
{"formula": "BaCa14Mg", "space_group": "Amm2", "property": "surface energy and work function", "of": {"face": "(1 0 0)", "terminations": ["BaCa2Mg, with Ca at 3.08 Å beneath it as cut", "Ca, with 2 Ca at 0.12 Å, Ca at 0.23 Å and 4 Ca at 3.35 Å beneath it as cut"]}, "method": {"name": "r²SCAN on a slab", "program": "dft", "known_error": "In our r²SCAN tests on four faces of Fe and Ni, work functions were 0.25 to 1.0 eV too low, and Fe's mean surface energy matched measurement; other magnets' are untested."}, "notes": ["The slab was started in the crystal's magnetic order, and no other was tried at the face.", "The surface stress is rough: in our test on one face of a metal, it went from 0.8 to 1.9 N/m with the mesh and the thickness.", "The slab's two sides differ, so its energy and stress are their means, and any pair of numbers is in the order of the terminations.", "The slab is bare and stoichiometric. A learned potential (PET-OMat) chose its cut and starting positions, from which r²SCAN relaxed it, with its middle held. A reconstruction may have been missed, and no other thickness was tried."], "caution": "The crystal's structure or ground state is in some doubt; see the notes after the results.", "structure": {"cell": {"a": 12.859, "b": 7.838, "c": 13.645}, "sites": [["Ba", "2a", 0, 0, 0], ["Ca", "2b", 0.5, 0, 0.0047], ["Ca", "2b", 0.5, 0, 0.5032], ["Ca", "4c", 0.2393, 0, 0.3407], ["Ca", "4c", 0.2576, 0, 0.8363], ["Ca", "4d", 0, 0.2447, 0.7515], ["Ca", "4e", 0.5, 0.2471, 0.2532], ["Ca", "8f", 0.2484, 0.2458, 0.5879], ["Mg", "2a", 0, 0, 0.5064]], "relaxed_in": "r²SCAN", "starting_structure": "a calculated one from the Alexandria database", "slab": {"atoms": 16, "thickness_A": 12.9, "surface_cell": {"a": 7.84, "b": 7.87, "gamma": 60.1}}}, "values": {"mean_surface_energy_J_per_m2": 0.42, "work_function_eV": [2.79, 3.03], "mean_tensile_surface_stress_averaged_over_directions_N_per_m": 0.1, "outer_atoms_move_out_from_slab_middle_A": [{"Ba": 0.28, "Ca": -0.11, "Mg": -0.44}, {"Ca": -0.18}]}, "ground_state": {"method": "r²SCAN", "program": "dft", "energy_above_hull_meV_per_atom": 26, "magnetic_order": "ferromagnetic"}, "notes_on_the_results": {"notes": ["The cut breaks 11.2 Ca–Ca (3.87 to 4.00 Å), 5.6 Ba–Ca (3.95 to 4.00 Å) and 5.6 Ca–Mg (3.82 to 3.89 Å) bonds per nm², for the two new faces together.", "Another cut of this face gives 0.45 J/m², as the mean of its two sides.", "The remaining notes are on the crystal's structure and ground state.", "DFT often gives a metal weak moments that the real one lacks, so this one's may not be real."]}, "run_times": {"this_property": ["The learned potential PET-OMat, first guess at the structure, which DFT may not use (16 atoms): 9 s on 4 vCPUs (Intel Xeon).", "The learned potential PET-OMat, screening and relaxations of candidate slabs, 3 runs (at most 96 atoms): from 33 s (1 face) to 4.3 min (12 faces) on 16 vCPUs, summing to 5.7 min.", "r²SCAN relaxation in a fixed cell, 7 runs (spin-polarised, cell with vacuum): from 1.8 min (16 atoms, 25 k-points, 4 steps) to 16 min (32 atoms, 15 k-points, 5 steps) on 16 vCPUs, summing to 46 min.", "r²SCAN single point, 9 runs (spin-polarised): from 1.8 min (16 atoms, 49 k-points, cell with vacuum) to 21 min (32 atoms, 35 k-points, cell with vacuum) on 16 vCPUs, summing to 56 min.", "Together these used 29 vCPU-hours.", "These runs were for 6 cuts of its faces together."]}}